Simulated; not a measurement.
{"formula": "SrNH", "space_group": "Pnma", "property": "point defect", "of": {"defect": "S on N's site"}, "method": {"name": "DD-RSH-CAM supercell at one k-point, with the atoms held where r²SCAN left them after a search in PBEsol, and corrected for its size", "program": "VASP 6.6.1, with our DFT code for the band gap and the permittivities, and pydefect 0.10.1 for the correction", "known_error": "Seventeen donors' levels were 0.19 eV from measured ones on average, but the six deeper than 0.1 eV were 0.4 off and the worst 1.7."}, "notes": ["Charges from +1 to −1 were calculated, in a supercell of 72 atoms whose images lie 10.2 Å apart. There, at one mean-value k-point, away from Γ, VASP relaxed 13 defect structures with PBEsol, and then, with r²SCAN, the best at each charge that the defect held. A relaxation stops, often at its first step in the second functional, once it is predicted to gain under 4 meV more in the first or 8 meV in the second, and that gain is counted. One that runs out of steps may have up to 50 meV left. The size correction (after Kumagai and Oba) uses a static permittivity of 18 to 45 by axis.", "Only the nearest neighbours are listed, so longer bonds may be left out.", "The remaining notes are on the crystal's structure and ground state.", "The gap in r²SCAN is typically 20 to 30% too narrow, by our tests."], "caution": "Some of these results are doubtful; see the notes after them.", "values": {"host_band_gap_eV": 4.11, "stable_charges": null, "transition_levels": [{"charges": "+1/-1", "above_valence_band_eV": null, "below_conduction_band_eV": null}]}, "structure": {"cell": {"a": 7.535, "b": 3.945, "c": 5.6}, "sites": [["Sr", "4c", 0.1472, 0.25, 0.1918], ["N", "4c", 0.1156, 0.25, 0.7371], ["H", "4c", 0.018, 0.25, 0.6084]], "relaxed_in": "r²SCAN", "starting_structure": "a calculated one from the Materials Project"}, "ground_state": {"method": "r²SCAN", "program": "our DFT code", "energy_above_hull_meV_per_atom": 0, "magnetic_order": "none"}, "notes_on_the_results": {"notes": ["VASP then ran DD-RSH-CAM on two of the defect's structures and on the perfect cell, with the atoms held. Those are the states that were stable in r²SCAN or might become so, and the hybrid hasn't tested any other charge. The valence-band top is the perfect cell's highest level, moved by r²SCAN's step from its k-point to the true top, and the gap of 4.1 eV is DD-RSH-CAM's by our DFT code. DD-RSH-CAM's share of exact exchange falls from 100% at short range to 23% at long range, which is the inverse of the crystal's electronic permittivity, and is half way between at 0.4 Å.", "As the Fermi level rises through the gap, the defect's charge seems to go from +1 to −1. (+1/−1) isn't settled: at a charge of 0, the search for a trapped electron found only one that has at most a quarter of its orbital on any one atom, and whose depth this method can't give. Whatever that state's energy, the charges +1 and −1 cross 3.25 eV above the valence-band top and 0.86 eV below the conduction-band bottom, so the donor level is at least that deep. The charge of −1 may not be stable at all, since the state at a charge of 0 may lie lower.", "Counting from the valence-band top, the study from r²SCAN's energies, in HSE06's gap of 3.2 eV, has (+1/−1) unsettled at 2.53 eV.", "At a charge of +1, it has 2 H at 2.44 to 2.64 Å and 6 Sr at 2.88 to 3.00 Å, where N had 1 H at 1.03 Å and 6 Sr at 2.56 to 3.06 Å, and one H atom has moved 1.8 Å away from the defect's site. At a charge of −1, it has 4 H at 2.60 to 3.04 Å and 6 Sr at 2.75 to 3.08 Å, where N had 1 H at 1.03 Å and 6 Sr at 2.56 to 3.06 Å, and lies 0.4 Å off the site, and 2 H atoms have moved 1.0 to 1.2 Å off their sites.", "At a charge of +1, DD-RSH-CAM leaves a force of 0.8 eV/Å, net of any in the perfect cell, on an atom, so that state might gain up to some tenths of an eV by relaxing.", "The remaining notes are on the crystal's structure and ground state.", "Learned potentials relaxed some other structures of this formula and put them higher, and DFT didn't calculate them, so one may still be lower."]}, "run_times": {"this_property": ["Our DFT code, r²SCAN DFPT permittivity and Born charges with their ground state (12 atoms, 96 k-points, further k-points of its own for the field's response): 41 s on 4 vCPUs (AMD EPYC).", "Our DFT code, RPA@r²SCAN dielectric matrix at one q-point with its ground state (12 atoms, 4 k-points, 694 empty bands, 150 eV screening cutoff): 10 s on 16 vCPUs (Intel Xeon).", "Our DFT code, DD-RSH-CAM single point (12 atoms, 64 k-points): 19 s on 16 vCPUs (AMD EPYC).", "Our DFT code, DD-RSH-CAM's screened stand-in single point with band energies (12 atoms, 64 k-points, bands at 1 k-point): 63 s on 16 vCPUs (Intel Xeon).", "Our DFT code, r²SCAN single point (12 atoms, 48 k-points): 6 s on 4 vCPUs (Intel Xeon).", "Our DFT code, HSE06 single point with band energies (12 atoms, 64 k-points, bands at 1 k-point): 32 s on 16 vCPUs (AMD EPYC).", "Our DFT code, r²SCAN single point with band energies (12 atoms, 108 k-points, bands at 4 k-points): 8 s on 4 vCPUs (Intel Xeon).", "Our DFT code, r²SCAN DFPT Γ-point phonons, permittivity and Born charges with their ground state (12 atoms, 96 k-points, further k-points of its own for the field's response): 24 s on 16 vCPUs (AMD EPYC).", "pydefect, finite-size charge corrections, 24 runs: 2 to 5 s each on 4 vCPUs, summing to 76 s.", "Its runs, timed or not, include those on the perfect crystal, and the semilocal search for the defect's structures."]}}